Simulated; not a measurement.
{"material": "amorphous SiO₂/largely crystalline HfO₂ with an oxide layer of 75% Ta and 25% Lu", "family": "dipole layers between amorphous silica and largely crystalline hafnia", "design": {"dopant": "Lu", "codopant": "Ta", "share": 75}, "added_cations_1e14_per_cm2": {"Lu": 1.81, "Ta": 5.44}, "method": "Learned potentials made this structure. NEP89 quenched the two films, and PET-MAD relaxed them, and then, with every mass set to 25 u, melted the middle of the stack at 5000 K, held it at 3200 K for 4.5 ps, cooled it to 1400 K in 9 ps and then to 100 K, and relaxed it. r²SCAN at 500 eV (PAW, Γ point, dipole correction) then relaxed it for up to 12 steps, towards 0.12 eV/Å. Atoms tagged 0 stayed where the potentials put them, and those tagged 2 moved as one body. The undoped stacks' and crystalline oxides' values were calculated beforehand in the DFT code, with the same PAW files. A threshold shift is the vacuum step of a blank, which is the same stack with a layer of HfO₂, less this stack's.", "check_against_measurements": "This method missed its check: for six elements, differences between mean shifts were 0.32 V off, where 0.25 was allowed and predicting no change gives 0.44. That supports a large change's direction, and not its size. The other quantities are unchecked. No measured shift was compared for Lu.", "limits": "There is no silicon channel, gate metal or fixed charge, and the layer was put at the interface by hand. The potentials have no explicit long-range electrostatics. PET-MAD's energies favour large dipoles more than r²SCAN's do, so it probably exaggerates differences between layers. The slab's free faces can set its gap. The melt's height is fixed by an assumed volume for each oxide, which the added thickness mostly repeats.", "note": "This is one small glass. Its step scatters from glass to glass by 0.6 to 1.2 V, depending on the layer, so only the mean of many is a prediction. A state's shares are as the DFT code divides it among the atoms, and another division would give other shares.", "zero_of_the_shifts": "The blank only adds HfO₂ to HfO₂, which should shift nothing, yet its vacuum step lies 0.26 ± 0.05 V from that of the stack with no layer, for an unknown cause. So the zero of these shifts is unsure by about that much, and those from the blank were mostly more negative than the measured ones.", "threshold_shift_of_all_cells_V": {"mean": 0.035, "standard_error": 0.078, "cells": 127, "mean_from_the_stack_with_no_layer": 0.296}, "r2SCAN": {"vacuum_step_hafnia_less_silica_eV": -2.357, "slab_gap_eV": 3.483, "highest_filled_state_shares": {"O": 0.89, "Si": 0.03, "Hf": 0.0, "Ta": 0.0, "Lu": 0.08}, "lowest_empty_state_shares": {"O": 0.34, "Si": 0.0, "Hf": 0.1, "Ta": 0.55, "Lu": 0.0}, "threshold_shift_V": 0.43, "largest_force_left_eV_per_angstrom": 0.093, "dopants": {"Lu": {"effective_coordination_number": 4.73, "oxygen_bond_angstrom": 2.146, "share_of_its_oxygens_on_Si": 0.67, "share_of_its_oxygens_on_Hf": 0.22}, "Ta": {"effective_coordination_number": 4.74, "oxygen_bond_angstrom": 1.913, "share_of_its_oxygens_on_Si": 0.09, "share_of_its_oxygens_on_Hf": 0.65}}, "Si_O_Si_bridges": 44, "oxygens_on_one_Si": 8, "O_O_bonds": 0}, "structure_from_the_learned_potentials": {"cell_angstrom": [10.5, 10.5, 30.0], "elements": "O O O O Si O O Si Si Si O O Si O O O O Si Si O O O O O Si Si O Si O O O O O Si Si Si O Si Si Si Si O O O O O O Si O O O O O O O O O O Si Si Si O O Si O O Si O O O Si O O O O O Hf O O Hf O O O O Hf O O O O O O O Hf O Hf O Hf O O Hf O O Hf Hf Hf Hf O Hf Hf O O Hf O O Hf O O O O O O Hf Hf O Hf O O O O O Hf Hf Hf O O Hf O Hf O O Hf O O O O Ta O O Ta O O O O O O O O Ta Ta O O O Ta O O O Lu O Ta Lu", "tags": "10110100000110001001000101100101011111111000110110010101111011101001000121111222212212211111221112221112111221121212212121112112121222221221122211111111111111111111111111", "positions_angstrom": [[2.458, 6.808, 10.473], [8.428, 9.501, 7.587], [1.379, 2.545, 9.651], [1.337, 5.903, 13.124], [6.46, 1.243, 6.111], [9.863, 7.283, 13.107], [7.334, 5.438, 5.828], [0.918, 10.482, 6.625], [5.293, 10.36, 8.355], [8.407, 6.592, 6.286], [3.147, 2.494, 6.194], [9.313, 4.799, 13.081], [6.515, 7.946, 11.203], [2.041, 4.934, 6.164], [6.105, 4.55, 8.077], [6.341, 0.931, 7.703], [5.196, 10.422, 9.943], [0.314, 2.493, 8.438], [7.405, 8.448, 8.283], [1.903, 9.988, 10.166], [0.814, 1.424, 7.347], [8.409, 8.034, 5.456], [5.873, 8.886, 7.894], [4.676, 5.343, 10.085], [0.693, 5.272, 7.032], [5.172, 10.298, 11.564], [5.424, 1.289, 12.114], [3.574, 0.929, 6.239], [9.287, 2.164, 8.831], [5.426, 2.91, 10.047], [3.861, 0.274, 7.715], [3.736, 9.822, 12.092], [2.281, 0.068, 5.727], [0.543, 9.527, 9.425], [2.521, 4.774, 13.031], [10.313, 5.848, 12.431], [7.136, 6.738, 11.986], [0.976, 6.642, 9.815], [9.169, 1.449, 10.306], [6.66, 3.285, 14.104], [2.219, 10.256, 11.741], [7.872, 6.982, 7.778], [10.147, 10.115, 5.676], [5.003, 0.852, 5.441], [6.364, 9.333, 12.074], [0.165, 8.031, 9.854], [0.218, 3.897, 7.696], [6.292, 2.395, 11.326], [2.135, 1.353, 11.95], [9.927, 5.966, 6.261], [1.153, 6.205, 8.259], [4.919, 7.654, 10.917], [7.592, 0.254, 5.45], [1.224, 9.497, 12.697], [3.555, 4.084, 8.204], [7.654, 1.652, 10.814], [3.775, 5.61, 12.435], [6.518, 3.519, 12.496], [1.226, 2.478, 11.271], [6.264, 4.364, 6.446], [3.934, 6.39, 11.003], [9.811, 10.473, 9.973], [0.078, 5.71, 10.815], [4.898, 4.13, 9.118], [10.129, 2.16, 11.44], [6.743, 2.852, 5.996], [3.355, 4.049, 6.579], [1.857, 3.806, 11.916], [0.94, 9.397, 7.829], [4.732, 4.597, 5.89], [8.635, 9.6, 5.978], [7.389, 8.362, 9.89], [4.476, 9.563, 22.744], [5.282, 6.391, 19.829], [0.764, 8.489, 15.867], [0.884, 3.284, 18.254], [6.85, 5.803, 16.789], [7.244, 0.817, 24.504], [1.947, 9.561, 22.538], [0.704, 2.564, 24.126], [7.244, 7.819, 24.515], [7.992, 2.35, 14.339], [7.244, 4.312, 24.51], [4.801, 4.317, 24.552], [4.373, 4.54, 19.154], [4.801, 7.811, 24.555], [4.48, 2.566, 22.739], [0.63, 0.452, 17.517], [8.448, 0.762, 20.939], [3.043, 4.376, 20.894], [2.703, 4.178, 14.487], [8.574, 9.766, 18.856], [5.949, 2.564, 24.132], [9.723, 9.563, 22.747], [9.665, 4.298, 18.968], [3.543, 2.604, 19.157], [1.853, 2.671, 20.312], [4.802, 0.816, 24.555], [7.196, 6.072, 22.555], [5.948, 9.563, 24.136], [7.874, 5.565, 18.624], [0.517, 7.786, 20.898], [4.367, 0.703, 19.375], [0.699, 6.064, 24.128], [7.291, 2.546, 20.539], [7.226, 9.638, 20.409], [0.556, 0.793, 20.054], [3.361, 7.814, 23.024], [5.944, 6.065, 24.136], [8.444, 4.344, 20.871], [8.875, 6.832, 16.43], [8.608, 7.815, 23.037], [9.022, 4.049, 16.862], [7.194, 9.565, 22.551], [4.156, 7.802, 18.85], [4.478, 6.066, 22.736], [10.057, 4.318, 24.557], [5.229, 1.034, 17.554], [1.998, 7.817, 24.502], [5.434, 9.276, 19.526], [9.724, 6.067, 22.743], [1.555, 6.113, 20.432], [1.556, 9.363, 20.461], [5.6, 7.343, 17.363], [3.364, 4.315, 23.02], [3.015, 0.813, 20.929], [0.538, 4.27, 20.561], [1.951, 2.566, 22.538], [5.429, 4.614, 17.478], [1.998, 4.311, 24.495], [1.753, 3.735, 16.222], [3.366, 0.814, 23.021], [8.612, 4.316, 23.035], [10.058, 0.815, 24.555], [9.727, 2.568, 22.743], [0.703, 9.561, 24.128], [8.7, 2.438, 19.06], [8.615, 0.815, 23.032], [1.998, 0.812, 24.492], [0.892, 8.439, 18.36], [7.1, 5.942, 20.426], [1.948, 6.07, 22.542], [10.055, 7.812, 24.559], [7.2, 2.57, 22.549], [0.462, 2.583, 15.277], [0.075, 7.026, 17.123], [1.104, 5.72, 16.317], [3.307, 2.612, 16.535], [9.178, 2.581, 15.761], [3.072, 7.906, 20.736], [3.403, 8.288, 16.959], [7.897, 7.784, 20.824], [3.544, 7.747, 14.386], [5.45, 2.412, 14.761], [5.993, 1.03, 20.442], [5.263, 9.983, 15.313], [2.908, 9.821, 18.804], [1.859, 9.623, 17.015], [4.875, 8.179, 15.556], [2.924, 6.029, 18.834], [5.944, 3.998, 20.304], [0.062, 6.101, 18.817], [9.628, 0.759, 18.697], [6.404, 7.157, 15.07], [6.954, 4.655, 14.937], [2.818, 0.186, 15.78], [7.981, 6.364, 13.76], [8.856, 1.161, 16.864], [4.471, 1.261, 15.9], [1.424, 7.922, 13.898]]}, "structure_after_r2SCAN": {"cell_angstrom": [10.5, 10.5, 30.0], "elements": "O O O O Si O O Si Si Si O O Si O O O O Si Si O O O O O Si Si O Si O O O O O Si Si Si O Si Si Si Si O O O O O O Si O O O O O O O O O O Si Si Si O O Si O O Si O O O Si O O O O O Hf O O Hf O O O O Hf O O O O O O O Hf O Hf O Hf O O Hf O O Hf Hf Hf Hf O Hf Hf O O Hf O O Hf O O O O O O Hf Hf O Hf O O O O O Hf Hf Hf O O Hf O Hf O O Hf O O O O Ta O O Ta O O O O O O O O Ta Ta O O O Ta O O O Lu O Ta Lu", "tags": "10110100000110001001000101100101011111111000110110010101111011101001000121111222212212211111221112221112111221121212212121112112121222221221122211111111111111111111111111", "positions_angstrom": [[2.444, 6.797, 10.472], [8.428, 9.501, 7.587], [1.384, 2.571, 9.644], [1.286, 5.956, 13.089], [6.46, 1.243, 6.111], [9.809, 7.327, 13.04], [7.334, 5.438, 5.828], [0.918, 10.482, 6.625], [5.293, 10.36, 8.355], [8.407, 6.592, 6.286], [3.147, 2.494, 6.194], [9.282, 4.838, 13.119], [6.499, 7.946, 11.187], [2.041, 4.934, 6.164], [6.105, 4.55, 8.077], [6.341, 0.931, 7.703], [5.199, 10.422, 9.943], [0.314, 2.493, 8.438], [7.405, 8.448, 8.283], [1.894, 10.034, 10.15], [0.814, 1.424, 7.347], [8.409, 8.034, 5.456], [5.873, 8.886, 7.894], [4.673, 5.315, 10.117], [0.693, 5.272, 7.032], [5.162, 10.296, 11.557], [5.432, 1.28, 12.112], [3.574, 0.929, 6.239], [9.287, 2.164, 8.831], [5.408, 2.878, 10.013], [3.861, 0.274, 7.715], [3.718, 9.832, 12.08], [2.281, 0.068, 5.727], [0.538, 9.54, 9.419], [2.472, 4.829, 13.012], [10.26, 5.869, 12.402], [7.115, 6.745, 11.995], [0.963, 6.642, 9.807], [9.167, 1.45, 10.301], [6.556, 3.3, 14.04], [2.219, 10.316, 11.714], [7.872, 6.982, 7.778], [10.147, 10.115, 5.676], [5.003, 0.852, 5.441], [6.344, 9.321, 12.075], [0.18, 8.044, 9.869], [0.218, 3.897, 7.696], [6.274, 2.388, 11.294], [2.186, 1.415, 11.926], [9.927, 5.966, 6.261], [1.153, 6.205, 8.259], [4.906, 7.652, 10.892], [7.592, 0.254, 5.45], [1.186, 9.614, 12.681], [3.555, 4.084, 8.204], [7.656, 1.662, 10.822], [3.751, 5.637, 12.446], [6.428, 3.552, 12.442], [1.227, 2.508, 11.256], [6.264, 4.364, 6.446], [3.922, 6.388, 10.998], [9.795, 10.47, 9.966], [0.036, 5.715, 10.795], [4.898, 4.13, 9.118], [10.141, 2.154, 11.43], [6.743, 2.852, 5.996], [3.355, 4.049, 6.579], [1.814, 3.852, 11.91], [0.94, 9.397, 7.829], [4.732, 4.597, 5.89], [8.635, 9.6, 5.978], [7.392, 8.367, 9.894], [4.26, 9.566, 22.677], [5.095, 6.389, 19.782], [0.637, 8.516, 15.819], [0.738, 3.29, 18.227], [6.703, 5.81, 16.725], [7.029, 0.82, 24.437], [1.731, 9.564, 22.471], [0.489, 2.567, 24.059], [7.028, 7.822, 24.448], [7.867, 2.338, 14.259], [7.028, 4.315, 24.443], [4.585, 4.32, 24.485], [4.206, 4.537, 19.077], [4.585, 7.814, 24.488], [4.264, 2.569, 22.672], [0.451, 0.451, 17.456], [8.26, 0.766, 20.878], [2.855, 4.394, 20.824], [2.623, 4.238, 14.48], [8.378, 9.777, 18.772], [5.734, 2.567, 24.066], [9.507, 9.566, 22.68], [9.49, 4.318, 18.913], [3.369, 2.607, 19.11], [1.655, 2.68, 20.216], [4.586, 0.819, 24.488], [6.98, 6.075, 22.488], [5.732, 9.566, 24.069], [7.718, 5.589, 18.57], [0.337, 7.786, 20.836], [4.198, 0.716, 19.317], [0.483, 6.067, 24.062], [7.112, 2.55, 20.474], [7.045, 9.643, 20.331], [0.37, 0.812, 19.981], [3.145, 7.817, 22.957], [5.728, 6.068, 24.069], [8.255, 4.349, 20.814], [8.74, 6.844, 16.349], [8.392, 7.818, 22.97], [8.878, 4.059, 16.817], [6.978, 9.568, 22.484], [3.991, 7.802, 18.785], [4.262, 6.069, 22.669], [9.841, 4.321, 24.49], [5.101, 1.086, 17.528], [1.782, 7.82, 24.435], [5.259, 9.282, 19.462], [9.508, 6.07, 22.676], [1.385, 6.117, 20.35], [1.363, 9.363, 20.376], [5.448, 7.342, 17.316], [3.148, 4.318, 22.954], [2.83, 0.807, 20.866], [0.347, 4.28, 20.515], [1.735, 2.569, 22.471], [5.292, 4.62, 17.427], [1.782, 4.314, 24.428], [1.637, 3.762, 16.152], [3.15, 0.817, 22.954], [8.396, 4.319, 22.969], [9.842, 0.818, 24.488], [9.511, 2.571, 22.676], [0.487, 9.564, 24.061], [8.531, 2.456, 19.006], [8.399, 0.818, 22.966], [1.782, 0.815, 24.425], [0.761, 8.441, 18.32], [6.916, 5.95, 20.355], [1.732, 6.073, 22.475], [9.839, 7.815, 24.492], [6.984, 2.573, 22.482], [0.342, 2.619, 15.222], [-0.06, 7.05, 17.058], [0.958, 5.739, 16.262], [3.178, 2.633, 16.498], [9.048, 2.623, 15.676], [2.882, 7.909, 20.662], [3.259, 8.303, 16.905], [7.71, 7.793, 20.768], [3.416, 7.765, 14.343], [5.334, 2.46, 14.724], [5.817, 1.032, 20.392], [5.131, 10.008, 15.294], [2.747, 9.847, 18.74], [1.725, 9.663, 16.961], [4.737, 8.196, 15.514], [2.761, 6.024, 18.749], [5.776, 3.998, 20.218], [-0.096, 6.104, 18.745], [9.44, 0.77, 18.613], [6.262, 7.158, 15.029], [6.866, 4.659, 14.891], [2.686, 0.227, 15.756], [7.947, 6.423, 13.794], [8.705, 1.219, 16.801], [4.365, 1.296, 15.86], [1.296, 7.996, 13.836]]}, "run_times": ["melt and quench of 2 cells with the learned potential PET-MAD, 64 runs (170 atoms): 3,289 to 6,056 s each on 4 vCPUs (AMD EPYC, Intel Xeon).", "r²SCAN relaxation, 127 runs (170 atoms): 133 to 1,243 s each on 16 vCPUs (AMD EPYC, Intel Xeon).", "HSE06 single point, 4 runs (170 atoms): 658 to 1,104 s each on 16 vCPUs (AMD EPYC, Intel Xeon)."]}